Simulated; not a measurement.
{"series": "Exchange of hydroxide, oxide or water for C₂H₄O₃, to give Si(IV) with 1 × glycolate, at a net charge of q", "what_changes": "the net charge q, by protons", "about": "These values are gathered from the members' own records, and the series may have further members that aren't given here. A pair of members is compared in the methods that have both. The methods disagree on it if two put it in opposite orders, each by more than any stated margin, and it's otherwise too close to tell if one is within that margin. Signs are counted likewise. A percentage is null where the mean size is within the margin. Agreement between methods doesn't show that they're right.", "quantities": [{"quantity": "log₁₀ K of exchange, with 12 outer waters", "methods_and_checks": ["Single points in def2-TZVPD and SMD water, with any CCSD(T) in a local approximation (DLPNO) and near its basis limit, on B3LYP-D4's structures and vibrations of the lowest forms that a learned potential proposed, at 25 °C. Any CCSD(T) has ωB97M-V's outer waters. All methods share their arrangements, which scatter by about 6 kJ/mol a solute, so small differences between members may be chance. We found too few measured constants of this sort to check it. As a rough guide, this is the check of our binding constants. Against 553 binding constants that were measured, or follow from measured constants, ωB97M-V's values with 12 outer waters were 2.5 powers of ten off on average (50% of their mean size), with a mean error of +1.8."], "members": [{"member": "q = 0", "note": "[Si(OH)₄] + C₂H₄O₃ ⇌ [Si(C₂H₂O₃)(OH)₂(H₂O)] + H₂O.", "ωB97M-V": -0.1, "PBE0-D3(BJ)": -0.6, "r²SCAN-D4": -0.4, "CCSD(T)": -0.3}, {"member": "q = −1", "note": "[SiO(OH)₃]⁻ + C₂H₄O₃ ⇌ [Si(C₂H₂O₃)(OH)₃]⁻ + H₂O.", "ωB97M-V": 4.7, "PBE0-D3(BJ)": 2.8, "r²SCAN-D4": 2.8, "CCSD(T)": 4.7}, {"member": "q = −2", "note": "[SiO₂(OH)₂]²⁻ + C₂H₄O₃ ⇌ [SiO(C₂H₂O₃)(OH)₂]²⁻ + H₂O.", "ωB97M-V": 7.2, "PBE0-D3(BJ)": 6.5, "r²SCAN-D4": 4.7, "CCSD(T)": 7.2}], "agreement": {"margin": 0.5, "all methods": {"on_each_member's_sign": {"agree": 2, "disagree": 0, "too_close_to_tell": 1}, "on_each_pair's_order": {"agree": 3, "disagree": 0}}, "PBE0-D3(BJ) against ωB97M-V": {"on_each_member's_sign": {"agree": 2, "disagree": 0, "too_close_to_tell": 1}, "on_each_pair's_order": {"agree": 3, "disagree": 0}, "mean_difference": -1.03, "mean_absolute_difference_as_percent_of_the_mean_size": 25.8, "mean_absolute_difference_in_changes_between_members_as_percent_of_their_mean_size": 19.2}, "r²SCAN-D4 against ωB97M-V": {"on_each_member's_sign": {"agree": 2, "disagree": 0, "too_close_to_tell": 1}, "on_each_pair's_order": {"agree": 3, "disagree": 0}, "mean_difference": -1.57, "mean_absolute_difference_as_percent_of_the_mean_size": 39.2, "mean_absolute_difference_in_changes_between_members_as_percent_of_their_mean_size": 30.1}, "CCSD(T) against ωB97M-V": {"on_each_member's_sign": {"agree": 2, "disagree": 0, "too_close_to_tell": 1}, "on_each_pair's_order": {"agree": 3, "disagree": 0}, "mean_difference": -0.0667, "mean_absolute_difference_as_percent_of_the_mean_size": 1.7, "mean_absolute_difference_in_changes_between_members_as_percent_of_their_mean_size": 2.7}}}, {"quantity": "log₁₀ K of exchange, with no outer waters", "methods_and_checks": ["Single points in def2-TZVPD and SMD water, with any CCSD(T) in a local approximation (DLPNO) and near its basis limit, on B3LYP-D4's structures and vibrations of the lowest forms that a learned potential proposed, at 25 °C. Each species' form was chosen by ωB97M-V, allowing for outer waters, and so needn't be its lowest without them, or in another method. We found too few measured constants of this sort to check it. As a rough guide, this is the check of our binding constants. Against 553 binding constants that were measured, or follow from measured constants, ωB97M-V's values with no outer waters were 9.3 powers of ten off on average (185% of their mean size), with a mean error of +9.3."], "members": [{"member": "q = 0", "note": "[Si(OH)₄] + C₂H₄O₃ ⇌ [Si(C₂H₂O₃)(OH)₂(H₂O)] + H₂O.", "ωB97M-V": -4.2, "PBE0-D3(BJ)": -4.7, "r²SCAN-D4": -4.7, "LC-ωPBE-D3(BJ)": -4.1, "CCSD(T)": -4.4}, {"member": "q = −1", "note": "[SiO(OH)₃]⁻ + C₂H₄O₃ ⇌ [Si(C₂H₂O₃)(OH)₃]⁻ + H₂O.", "ωB97M-V": 9.8, "PBE0-D3(BJ)": 9.6, "r²SCAN-D4": 9.7, "LC-ωPBE-D3(BJ)": 10.3, "CCSD(T)": 9.8}, {"member": "q = −2", "note": "[SiO₂(OH)₂]²⁻ + C₂H₄O₃ ⇌ [SiO(C₂H₂O₃)(OH)₂]²⁻ + H₂O.", "ωB97M-V": 15.1, "PBE0-D3(BJ)": 15.6, "r²SCAN-D4": 15.7, "LC-ωPBE-D3(BJ)": 15.4, "CCSD(T)": 15.1}], "agreement": {"margin": 0.5, "all methods": {"on_each_member's_sign": {"agree": 3, "disagree": 0}, "on_each_pair's_order": {"agree": 3, "disagree": 0}}, "PBE0-D3(BJ) against ωB97M-V": {"on_each_member's_sign": {"agree": 3, "disagree": 0}, "on_each_pair's_order": {"agree": 3, "disagree": 0}, "mean_difference": -0.0667, "mean_absolute_difference_as_percent_of_the_mean_size": 4.1, "mean_absolute_difference_in_changes_between_members_as_percent_of_their_mean_size": 5.2}, "r²SCAN-D4 against ωB97M-V": {"on_each_member's_sign": {"agree": 3, "disagree": 0}, "on_each_pair's_order": {"agree": 3, "disagree": 0}, "mean_difference": 0.0, "mean_absolute_difference_as_percent_of_the_mean_size": 4.1, "mean_absolute_difference_in_changes_between_members_as_percent_of_their_mean_size": 5.7}, "LC-ωPBE-D3(BJ) against ωB97M-V": {"on_each_member's_sign": {"agree": 3, "disagree": 0}, "on_each_pair's_order": {"agree": 3, "disagree": 0}, "mean_difference": 0.3, "mean_absolute_difference_as_percent_of_the_mean_size": 3.1, "mean_absolute_difference_in_changes_between_members_as_percent_of_their_mean_size": 2.1}, "CCSD(T) against ωB97M-V": {"on_each_member's_sign": {"agree": 3, "disagree": 0}, "on_each_pair's_order": {"agree": 3, "disagree": 0}, "mean_difference": -0.0667, "mean_absolute_difference_as_percent_of_the_mean_size": 0.7, "mean_absolute_difference_in_changes_between_members_as_percent_of_their_mean_size": 1.0}}}, {"quantity": "the product's shortest bond from the centre to that ligand, in Å", "methods_and_checks": ["B3LYP-D4 in C-PCM water, with no outer waters. Each species' form was chosen by ωB97M-V, allowing for outer waters, and so needn't be its lowest without them, or in another method."], "members": [{"member": "q = 0", "note": "In [Si(C₂H₂O₃)(OH)₂(H₂O)].", "B3LYP-D4": 1.668}, {"member": "q = −1", "note": "In [Si(C₂H₂O₃)(OH)₃]⁻.", "B3LYP-D4": 1.686}, {"member": "q = −2", "note": "In [SiO(C₂H₂O₃)(OH)₂]²⁻.", "B3LYP-D4": 1.681}]}]}